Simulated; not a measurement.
{"title": "A matched pair for the selective deposition of Ru: Ru(chd)(CO)₃, with no inhibitor, on Co(0001) and on SiO₂", "precursor": "Ru(chd)(CO)₃ [tricarbonyl(1,3-cyclohexadiene)ruthenium]", "co-reactant": "H₂ [hydrogen]", "series": ["Selective deposition: Ru(chd)(CO)₃ [tricarbonyl(1,3-cyclohexadiene)ruthenium], with no inhibitor, on two surfaces. The first is each member in turn, and the second is amorphous SiO₂ with 4.1 OH per nm²", "Selective deposition: each precursor, with no inhibitor, on two surfaces. The first is bare Co(0001), and the second is amorphous SiO₂ with 4.1 OH per nm²"], "method": "Plane-wave PAW DFT, on periodic slabs. Learned potentials quenched any glass and proposed the poses and paths, and r²SCAN+rVV10 refined the lowest, so it gives the structures, bond lengths and charges. The other functionals' energies are single points on those structures, with hybrids only where the slab has a gap. A lower pose or path may exist, and only a few sorts of first reaction were searched.", "known_errors": "Such calculations failed our test of whether they predict a measured selectivity. A kinetic rule, which we fixed beforehand, turned their energies into a call of growth on one surface, on the other, or with no selectivity. It was right for 22 of 50 published cases (44%), where always saying “no selectivity” is right for 25. Of the 25 selective cases it got 6 and had 3 backwards, and it called 9 of the other 25 selective. Where all the functionals agreed it was right for 19 of 38. On 24 further cases it got 11, as does that same guess. This tests the slabs, the energies and that rule together, and says nothing of any one energy's accuracy. The simpler comparisons of rates that are given here weren't tested themselves, and neither they nor the methods' agreement should be read as a forecast of whether or where a film grows. Each surface is one small, ideal patch, which is taken to stay as it is. A rate is that of the most reactive site that was found, however scarce, so a face with few such sites can seem as reactive as one with many. Steps, grain boundaries, dirt, later reactions, the precursor's decomposition in the gas and the growth of nuclei are left out, so a ratio of first steps' rates isn't a film's selectivity. This method's transition states missed our check against measurements: r²SCAN+rVV10 put 18 of 19, mostly of small molecules on silicon and metals, lower against the gas than experiments do, and was off by 0.38 eV on average (76% of their mean size, or 3.7 decades in a rate at 250 °C), and rev-vdW-DF2 by 0.30 eV (59%). A second check judged r²SCAN+rVV10's mean errors by pass marks that we fixed beforehand. Its measurements are mostly of small molecules, and its desorptions mostly of weakly bound ones, near 200 K. The 55 free-energy barriers to desorption from metals were 22% off, mostly too high, which passes, but is no better than guessing one value for all (rev-vdW-DF2 was 30% off, mostly too low, and misses). Without Au and Ag r²SCAN+rVV10's error is 32%, which would miss. The 31 on bare oxides and graphite were 18% off, which passes (rev-vdW-DF2 was 29% off, and misses). The 20 prefactors of desorption were 1.5 decades off, mostly too high, which only just passes, but is no better than guessing one value for all. The 16 free-energy barriers to a first reaction on metals were 26% off, mostly too low, which misses (rev-vdW-DF2 was 26% off, mostly too low, and misses). The 14 free-energy barriers to a layer's decomposition on metals were 51% off, mostly too high, which misses, and is no better than guessing one value for all (rev-vdW-DF2 was 50% off, and misses). The worst was four times too high, in a perfect layer that left its fragments no free site, and 3 more layers gave no value. The 10 chances that a precursor reacts at a collision were 4.2 decades off, too high in 8, which misses, and is no better than guessing one value for all (rev-vdW-DF2 was 4.0 decades off, too high in 8, and misses). About half of those references are our estimates from the dose that saturates a face, whereas the calculation is for its best site. The 12 chances that H₂ or CH₄ reacts at a collision with a metal were 1.6 decades off, too high in 12, which passes (rev-vdW-DF2 was 1.0 decades off, too high in 10, and passes). The 43 full layers' densities were 27% off, which misses. On metals the outcome was right for 42 of 43 molecules that react on heating, and 18 of 27 that leave whole, which misses. Another 5 of its slowest cases hadn't ended. No rate was checked for a precursor of Mo, Ru or Hf, on a native oxide, or for any precursor on a layer. The SiO₂ slab isn't in its lowest form. The values here count from the slab as it was prepared, unless they say otherwise.", "definitions": "Energies are electronic ones, in eV, with no zero-point term. A binding energy, a top and a reaction energy count from the surface and the molecule apart, and are negative where they lie lower. A reaction's top is its highest saddle, or what stands in for one, and its products may lie higher still. Its barrier is that top above the whole molecule's bound state, as it's given. No barrier was searched between that state and the gas or a path's start, so the desorption barrier is taken as the binding's size. A reaction's values are those of the site where its path was followed, and its product may lie lower at another. A table of the fastest reaction's rates takes each method's own fastest at each temperature. A star marks what is bound to the surface, and ·H a molecule or ligand that has taken up a hydrogen.", "rates": {"about": "Rates are by transition-state theory, from each named method's energies on r²SCAN+rVV10's structures, with a value for each temperature. The spread is the range of the methods' logarithms. rev-vdW-DF2 and optB88-vdW are close kin, so their agreement shows little. Gases are ideal, with their translation, rigid rotation, symmetry number and spin. Calculated vibrations are r²SCAN+rVV10's harmonic ones, of the whole molecule and of the surface's light atoms that it engages. A small imaginary one counts as real, and any under 50 cm⁻¹ is raised to that. Estimated vibrations come from a rule of ours, which turns a gas's rigid motions into soft vibrations and is fitted to calculated ones, so their prefactors are only typical ones. On 919 calculated states, most of them outside that fit, it misses the free energy's thermal part by 12% on average (about 13-fold in a rate at 280 °C), and by far more with bulky ligands, so it's shifted to match a like calculated state where there is one. Where H₂ meets a precursor's fragment, the estimate for a top or an added product is instead the median of the like calculated ones, which misses those by 7% on average. Every site is taken to cover 0.2 nm², to match the calculated one, to ignore its neighbours and to trap each molecule that strikes it while it's empty. Desorption follows from that by detailed balance. “At once” marks a constant over kT/h, about 10¹³ s⁻¹, where this theory fails and no spread is given. A reaction's rate is how fast an unreacted site is converted for good, if that were its only reaction. A product can fall back until its by-product leaves, or until a further step uses it up, which is assumed to take a second. Only the time that a site spends unreacted is counted, so a rate can exceed that step's. An H atom that splits off an arriving molecule on a metal is assumed not to return. The rate includes the wait for a molecule, so it can't exceed the collisions, and methods that all reach that limit may still differ on the barrier. Tunnelling, other conformers and a weakly bound molecule's free gliding are left out, so the spread isn't the whole error. These are single steps on an ideal face, and not rates of growth.", "celsius": [150, 250, 350], "pressures_Pa": {"precursor": 10, "co-reactant": 100}}, "surfaces": {"Co(0001)": {"is": "bare Co(0001)", "work_function_eV": {"r²SCAN+rVV10": 5.11}}, "SiO₂": {"is": "amorphous SiO₂ with 4.1 OH per nm²", "note": "This is one patch of 1.5 nm² of one glass, whose sites differ from each other and from other patches'. It has strained small rings, and hollows about 5 Å deep.", "slab's_band_edges_from_the_vacuum_eV": {"r²SCAN+rVV10": {"highest_filled": -8.15, "lowest_empty": -1.93}, "HSE06-D3(BJ)": {"highest_filled": -9.09, "lowest_empty": -1.75}}}}, "precursor_on_the_clean_surfaces": {"Co(0001)": {"cell": "0.84 nm², 64 atoms before the gas, 3×3 k-points and 540 eV", "whole_molecule": {"held_by": "8 bonds between its C and the face's Co, 3 bonds between its Ru and the face's Co and 4 bonds between its O and the face's Co", "shortest_distances_Å": {"its C to the face's Co": 1.85, "its Ru to the face's Co": 2.57, "its O to the face's Co": 2.15}, "its_most_stretched_bond": "Ru–C, by 13%", "bader_charge_of_the_bound_molecule_e": -1.62, "binding_energy_eV": {"r²SCAN+rVV10": -2.82, "rev-vdW-DF2": -2.6, "optB88-vdW": -2.42, "spread": "0.40 eV (14%)"}, "vibrations": "calculated", "desorption": {"log10_prefactor_per_second_at_250_C": 20.4, "log10_rate_constant_per_second": {"r²SCAN+rVV10": [-13.1, -6.7, -2.3], "rev-vdW-DF2": [-10.4, -4.5, -0.5], "optB88-vdW": [-8.3, -2.8, 0.9], "spread": [4.8, 3.9, 3.2]}}}, "fastest_reaction_by_r²SCAN+rVV10_at_250_C": {"equation": "Ru(chd)(CO)₃ → C₉H₇O₃Ru* + H*, by C–H scission", "doubts": ["Some of these results are doubtful; see the notes after them."], "sort": "scission of one of its C–H bonds", "lengths_at_its_top_Å": {"C–H, parting": 1.55}, "bader_charge_of_the_gas's_atoms_at_its_end_e": -1.55, "barrier_eV": {"r²SCAN+rVV10": 0.54, "rev-vdW-DF2": 0.54, "optB88-vdW": 0.57, "spread": "0.03 eV (6%)"}, "top_eV": {"r²SCAN+rVV10": -2.29, "rev-vdW-DF2": -2.06, "optB88-vdW": -1.85, "spread": "0.44 eV (19%)"}, "reaction_energy_eV": {"r²SCAN+rVV10": -2.66, "rev-vdW-DF2": -2.4, "optB88-vdW": -2.24, "spread": "0.42 eV (16%)"}, "vibrations": "calculated and estimated", "log10_prefactor_per_second_at_250_C": 14.3, "notes_on_the_results": {"doubts": ["By r²SCAN+rVV10 at 250 °C its H could return within a second, so its rate holds only if that H is carried off.", "Another proposed path, which might be lower, came to nothing in DFT."]}}, "log10_rate_of_the_fastest_reaction_per_site_per_second": {"r²SCAN+rVV10": [4.2, 4.2, 4.1], "rev-vdW-DF2": [4.2, 4.2, 4.1], "optB88-vdW": [4.2, 4.2, 4.1], "spread": [0.0, 0.0, 0.0]}, "other_reactions": [{"equation": "Ru(chd)(CO)₃ → Ru(chd)(CO)₂* + CO*", "doubts": ["Some of these results are doubtful; see the notes after them."], "r²SCAN+rVV10": {"top_eV": -2.52, "reaction_energy_eV": -3.29}, "notes_on_the_results": {"doubts": ["Its reaction energy is that of a lower form of the product, to which no way was calculated."]}}, {"equation": "Ru(chd)(CO)₃ → Ru(CO)₃* + chd*", "doubts": ["Some of these results are doubtful; see the notes after them."], "r²SCAN+rVV10": {"top_eV": -1.89, "reaction_energy_eV": -2.9}, "notes_on_the_results": {"doubts": ["Its top is a constrained structure, and no saddle.", "At 250 °C its product mostly falls back.", "On its path the molecule comes near its periodic image, so the values include that contact.", "Its reaction energy is that of a lower form of the product, to which no way was calculated."]}}]}, "SiO₂": {"cell": "1.45 nm², 101 atoms before the gas, 1×1 k-points and 540 eV", "whole_molecule": {"held_by": "2 hydrogen bonds between its O and the face's H", "shortest_distances_Å": {"its O to the face's H": 1.79}, "bader_charge_of_the_bound_molecule_e": 0.03, "binding_energy_eV": {"r²SCAN+rVV10": -0.96, "rev-vdW-DF2": -0.81, "optB88-vdW": -1.17, "HSE06-D3(BJ)": -1.04, "ωB97M-V": -0.96, "spread": "0.36 eV (37%)"}, "vibrations": "calculated", "desorption": {"log10_prefactor_per_second_at_250_C": 19.0, "log10_rate_constant_per_second": {"r²SCAN+rVV10": [8.9, 10.8, 12.1], "rev-vdW-DF2": [10.7, 12.3, "at once"], "optB88-vdW": [6.4, 8.8, 10.4], "HSE06-D3(BJ)": [7.9, 10.1, 11.5], "ωB97M-V": [8.9, 10.8, 12.1], "spread": [4.3, 3.5, null]}}}, "fastest_reaction_by_r²SCAN+rVV10_at_250_C": {"equation": "Ru(chd)(CO)₃ → Ru(chd)(CO)₂* + CO", "doubts": ["Some of these results are doubtful; see the notes after them."], "sort": "loss of its CO to the gas", "lengths_at_its_top_Å": {"Ru–C, parting": 3.04, "Ru–O, forming": 2.7}, "barrier_eV": {"r²SCAN+rVV10": 1.84, "rev-vdW-DF2": 1.8, "optB88-vdW": 1.75, "HSE06-D3(BJ)": 1.83, "ωB97M-V": 1.55, "spread": "0.29 eV (16%)"}, "top_eV": {"r²SCAN+rVV10": 0.87, "rev-vdW-DF2": 0.99, "optB88-vdW": 0.58, "HSE06-D3(BJ)": 0.79, "ωB97M-V": 0.59, "spread": "0.41 eV (47%)"}, "reaction_energy_with_the_by_product_in_the_gas_eV": {"r²SCAN+rVV10": 0.91, "rev-vdW-DF2": 0.96, "optB88-vdW": 0.65, "HSE06-D3(BJ)": 0.76, "ωB97M-V": 0.55, "spread": "0.41 eV (45%)"}, "the_same_with_the_product_settled_to_a_lower_form_which_the_rates_do_not_use_eV": {"r²SCAN+rVV10": 0.72, "rev-vdW-DF2": 0.78, "optB88-vdW": 0.41, "HSE06-D3(BJ)": 0.58, "ωB97M-V": 0.39, "spread": "0.39 eV (54%)"}, "desorption_barrier_of_the_by_product_eV": {"r²SCAN+rVV10": 0.13, "rev-vdW-DF2": 0.11, "optB88-vdW": 0.16, "HSE06-D3(BJ)": 0.14, "ωB97M-V": 0.12, "spread": "0.05 eV (38%)"}, "vibrations": "calculated and estimated", "log10_prefactor_per_second_at_250_C": 14.9, "notes_on_the_results": {"doubts": ["Another proposed path, which might be lower, came to nothing in DFT."]}}, "log10_rate_of_the_fastest_reaction_per_site_per_second": {"r²SCAN+rVV10": [-8.2, -9.3, -7.9], "rev-vdW-DF2": [-10.3, -10.4, -8.8], "optB88-vdW": [-5.8, -6.6, -5.6], "HSE06-D3(BJ)": [-9.1, -8.5, -7.2], "ωB97M-V": [-7.9, -6.6, -5.6], "spread": [4.5, 3.8, 3.2]}, "other_reactions": [{"equation": "O–H* + Ru(chd)(CO)₃ → O–Ru(CO)₃(chd·H)*", "doubts": ["Its top is the highest structure on the lowest way through all that DFT's search calculated, and may be no true saddle."], "r²SCAN+rVV10": {"top_eV": -0.08, "reaction_energy_eV": -0.69}, "notes_on_the_results": {"doubts": ["At 250 °C its product mostly falls back."]}}]}}, "co_reactant_on_the_clean_surface": {"Co(0001)": {"cell": "0.84 nm², 64 atoms before the gas, 3×3 k-points and 510 eV", "whole_molecule": {"held_by": "2 bonds between its H and the face's Co", "shortest_distances_Å": {"its H to the face's Co": 1.62}, "its_most_stretched_bond": "H–H, by 18%", "bader_charge_of_the_bound_molecule_e": -0.08, "binding_energy_eV": {"r²SCAN+rVV10": -0.34, "rev-vdW-DF2": -0.27, "optB88-vdW": -0.21, "spread": "0.13 eV (38%)"}, "vibrations": "calculated", "desorption": {"log10_prefactor_per_second_at_250_C": 14.1, "log10_rate_constant_per_second": {"r²SCAN+rVV10": [10.8, 11.4, 11.9], "rev-vdW-DF2": [11.6, 12.1, 12.4], "optB88-vdW": [12.4, 12.7, 12.9], "spread": [1.6, 1.3, 1.0]}}}, "fastest_reaction_by_r²SCAN+rVV10_at_250_C": {"equation": "H₂ → H* + H*", "doubts": ["Some of these results are doubtful; see the notes after them."], "sort": "scission of its H–H bond", "lengths_at_its_top_Å": {"H–H, parting": 1.14}, "bader_charge_of_the_gas's_atoms_at_its_end_e": -0.71, "barrier_eV": {"r²SCAN+rVV10": 0.06, "rev-vdW-DF2": 0.06, "optB88-vdW": 0.09, "spread": "0.03 eV"}, "top_eV": {"r²SCAN+rVV10": -0.27, "rev-vdW-DF2": -0.21, "optB88-vdW": -0.11, "spread": "0.16 eV (59%)"}, "reaction_energy_eV": {"r²SCAN+rVV10": -1.28, "rev-vdW-DF2": -0.98, "optB88-vdW": -0.89, "spread": "0.39 eV (30%)"}, "vibrations": "calculated", "notes_on_the_results": {"doubts": ["By r²SCAN+rVV10 at 250 °C its H could return within a second, so its rate holds only if that H is carried off."]}}, "log10_rate_of_the_fastest_reaction_per_site_per_second": {"r²SCAN+rVV10": [6.3, 6.2, 6.2], "rev-vdW-DF2": [6.2, 6.2, 6.1], "optB88-vdW": [6.1, 6.0, 5.9], "spread": [0.2, 0.2, 0.3]}}}, "co_reactant_on_what_the_precursor_leaves_at_250_C": {"SiO₂": {"the_fragment": "It's the product of Ru(chd)(CO)₃ → Ru(chd)(CO)₂* + CO. The fragment is taken as given. By r²SCAN+rVV10 at 250 °C and 10 Pa it forms at 10^-9.3 s⁻¹ for each site. That first reaction has doubts of its own. An atom that is called the face's may be the fragment's.", "cell": "1.45 nm², 120 atoms before the gas, 1×1 k-points and 540 eV", "whole_molecule": {"held_by": "no bond or hydrogen bond, going by distances", "shortest_distances_Å": {"its H to the face's H": 2.26}, "bader_charge_of_the_bound_molecule_e": 0.0, "binding_energy_eV": {"r²SCAN+rVV10": -0.07, "rev-vdW-DF2": -0.02, "optB88-vdW": -0.06, "HSE06-D3(BJ)": -0.05, "spread": "0.05 eV"}, "vibrations": "calculated", "desorption": {"log10_rate_constant_per_second": {"r²SCAN+rVV10": ["at once", "at once", "at once"], "rev-vdW-DF2": ["at once", "at once", "at once"], "optB88-vdW": ["at once", "at once", "at once"], "HSE06-D3(BJ)": ["at once", "at once", "at once"]}}}, "fastest_reaction_by_r²SCAN+rVV10_at_250_C": {"equation": "Ru(chd)(CO)₂* + H₂ → Ru(chd)(CO)₂(H₂), which leaves the face", "doubts": ["Its top is the highest structure on the lowest way through all that DFT's search calculated, and may be no true saddle.", "Some of these results are doubtful; see the notes after them."], "sort": "displacement of the whole fragment from the face", "lengths_at_its_top_Å": {"Ru–O, parting": 2.81, "Ru–H, forming": 4.27}, "barrier_eV": {"r²SCAN+rVV10": 0.12, "rev-vdW-DF2": 0.05, "optB88-vdW": 0.05, "HSE06-D3(BJ)": 0.09, "spread": "0.07 eV (58%)"}, "top_eV": {"r²SCAN+rVV10": 0.05, "rev-vdW-DF2": 0.02, "optB88-vdW": -0.01, "HSE06-D3(BJ)": 0.04, "ωB97M-V": 0.11, "spread": "0.12 eV"}, "reaction_energy_with_the_by_product_in_the_gas_eV": {"r²SCAN+rVV10": 0.48, "rev-vdW-DF2": 0.43, "optB88-vdW": 0.81, "HSE06-D3(BJ)": 0.48, "ωB97M-V": 0.46, "spread": "0.38 eV (79%)"}, "desorption_barrier_of_the_by_product_eV": {"r²SCAN+rVV10": 1.04, "rev-vdW-DF2": 0.93, "optB88-vdW": 1.27, "HSE06-D3(BJ)": 1.14, "ωB97M-V": 1.02, "spread": "0.34 eV (33%)"}, "vibrations": "calculated and estimated", "log10_prefactor_per_second_at_250_C": 13.3, "notes_on_the_results": {"doubts": ["An approximate top stands in for its transition state, so its rate is rough.", "Its top has no imaginary vibration among the atoms that were moved, so it's very flat, or needs more of the face to move."]}}, "log10_rate_of_the_fastest_reaction_per_site_per_second": {"r²SCAN+rVV10": [3.3, 3.9, 4.2], "rev-vdW-DF2": [3.7, 4.2, 4.5], "optB88-vdW": [-0.7, 1.1, 2.3], "HSE06-D3(BJ)": [3.4, 3.9, 4.3], "spread": [4.4, 3.1, 2.2]}, "other_reactions": [{"equation": "Ru(chd)(CO)₂* + H₂ → RuH(CO)₂(chd·H)*, and then RuC₈H₁₀O₂ leaves to the gas", "doubts": ["Its top is the highest structure on the lowest way through all that DFT's search calculated, and may be no true saddle.", "Some of these results are doubtful; see the notes after them."], "r²SCAN+rVV10": {"top_eV": 0.05, "reaction_energy_with_the_by_product_in_the_gas_eV": 0.32}, "notes_on_the_results": {"doubts": ["A stretch of that way, between two like minima, has no located saddle, and a higher one may lie there.", "Its top has no imaginary vibration among the atoms that were moved, so it's very flat, or needs more of the face to move.", "Its by-product was taken away and the rest relaxed. A short scan of any bond that held it met nothing harder than the reaction itself, but no saddle was searched for, so the rate is an upper limit."]}}, {"equation": "Ru(chd)(CO)₂* + H₂ → Ru(chd)(CO)(H₂)* + CO", "doubts": ["Its top is the highest structure on the lowest way through all that DFT's search calculated, and may be no true saddle."], "r²SCAN+rVV10": {"top_eV": 1.33, "reaction_energy_with_the_by_product_in_the_gas_eV": 1.51}, "notes_on_the_results": {"doubts": ["At its path's end the fragment's metal has lost its last bond to the face, which the equation doesn't show."]}}]}}, "comparison": {"about": "These are calculated steps on ideal slabs, and no forecast of whether or where a film grows, even where the methods agree. A rule that we built on such steps called 22 of 50 published cases of selective deposition rightly (44%), where always saying “no selectivity” gets 25. What follows comes from the same states as the rates above. The precursor's uptake is how often an empty site gains it for at least a second. Where the bound molecule stays that long, every collision is assumed to count, less any that a calculated saddle before that state turns back. Otherwise it's the collisions times the chance of its likeliest reaction that leaves its central atom there. It has a range where a product can fall back or carry that atom off, or where the whole molecule, if it ignored its neighbours, would fill most sites but leaves within a second, as the further step that uses that state up takes a second or no time. Where r²SCAN+rVV10 has a by-product leave within that second, its calculated exit is the further step, and gives no range.", "log10_of_the_precursor's_uptake_on_Co(0001)_over_that_on_SiO₂": {"r²SCAN+rVV10": ["4.6 to 12.4", "4.8 to 13.5", "4.9 to 12.0"], "rev-vdW-DF2": ["5.1 to 14.5", "5.2 to 14.6", "5.3 to 12.9"], "optB88-vdW": ["1.5 to 10.0", "2.3 to 10.7", "2.8 to 9.7"], "spread": [4.5, 3.9, 3.2]}, "at_250_C": "By r²SCAN+rVV10, on Co(0001) the precursor binds by 2.8 eV and stays, and is assumed to be taken up at every collision, which is an upper limit, as any barrier on its way in is left out. On SiO₂ the precursor is taken up by reacting (Ru(chd)(CO)₃ → Ru(chd)(CO)₂* + CO), at about 10^-9 s⁻¹, or at very roughly 10^-1 s⁻¹ if the product of another path (O–H* + Ru(chd)(CO)₃ → O–Ru(CO)₃(chd·H)*), which can fall back, is used up at once. On SiO₂ that reaction may have an easier way than the one that is given, so the rate may be too low. Its calculated uptake is at least tenfold faster on Co(0001) by all 3 methods."}, "run_times": {"about": "Measured hours of all the calculations that this pair draws on, most of which other records share. A card is a GPU.", "programs": ["dft", "dft", "PET-MAD-S 1.6.0", "PET-OMat-S 1.0.0", "dft-python", "simple-dftd3 1.7"], "r²SCAN+rVV10": {"core_hours": 2297.76}, "rev-vdW-DF2": {"core_hours": 36.68}, "optB88-vdW": {"core_hours": 52.97}, "HSE06-D3(BJ)": {"core_hours": 37.26, "card_hours": 0.05}, "ωB97M-V": {"core_hours": 113.92, "card_hours": 0.11}, "searches, and other runs": {"core_hours": 361.3, "card_hours": 0.19}}}